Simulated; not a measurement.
{"formula": "CrMnRh6", "space_group": "P-6m2", "property": "magnetic ground state among collinear orders", "method": {"name": "r²SCAN", "program": "dft", "known_error": "On metals of V to Ni other than oxides and halides in our tests, it told rightly whether a magnet has a net moment or is an antiferromagnet in 82 of 96, made strong magnets' net moments 14% too large on average, and gave moments to 13 of 22 that have no magnetic order. Its competing phases and elements may have used any of our builds. Put on one zero, their energies agreed within 0.13 meV per atom in nine of ten, but about one magnetic run in fifty ended in another state."}, "notes": ["The moments are spins alone, and a site's is that within a sphere whose radius is about 0.4 of its atom's shortest bond.", "A label such as Rh1 counts that element's sites, in the structure's order.", "r²SCAN puts the magnetic metals Cr, Fe and Co too low in energy beside many of their compounds, so one that has been made can seem unstable, most of all where that element is among its competing phases.", "Plain r²SCAN's moments in the antiferromagnetic metals that we tested were about right where the measured ones are large, but 1 to 2 μB too high where those are about 2 μB or less. Plain r²SCAN also gives moments, small or large, to many metals that have no magnetic order."], "caution": "Some of these results are doubtful; see the notes after them.", "values": {"magnetic_order": "antiferromagnetic", "kind_of_order_is_decided_in_this_method": true, "net_moment_μB_per_formula_unit": 0.0, "site_moments_μB": {"Cr": [2.55, -2.55], "Mn": [3.71, -3.71], "Rh1": [0.07, -0.07, 0.03, -0.03], "Rh2": [0.05, -0.05, 0.01, -0.01]}, "list_of_orders": [{"order": "the ground state's order (spins opposed in half of the Cr–Mn pairs at 3.80 Å, all of the Cr–Cr pairs at 4.30 Å, none of the Mn–Mn pairs at 4.30 Å and 2/3 at 5.42 Å)", "energy_meV_per_magnetic_atom": -80}, {"order": "spins opposed in half of the Cr–Mn pairs at 3.80 Å, all of the Cr–Cr pairs at 4.30 Å, all of the Mn–Mn pairs at 4.30 Å and none at 5.42 Å", "energy_meV_per_magnetic_atom": -70}, {"order": "spins opposed in half of the Cr–Mn pairs at 3.80 Å, all of the Cr–Cr pairs at 4.30 Å, all of the Mn–Mn pairs at 4.30 Å and 2/3 at 5.42 Å", "energy_meV_per_magnetic_atom": -64}, {"order": "Cr opposed to Mn (spins opposed in all of the Cr–Mn pairs at 3.80 Å, none of the Cr–Cr pairs at 4.30 Å, none of the Mn–Mn pairs at 4.30 Å and none at 5.42 Å)", "energy_meV_per_magnetic_atom": -54}, {"order": "parallel spins", "energy_meV_per_magnetic_atom": 0}]}, "structure": {"cell": {"a": 5.404, "c": 4.306}, "sites": [["Cr", "1a", 0, 0, 0], ["Mn", "1d", "1/3", "2/3", 0.5], ["Rh", "3j", 0.5, 0.5, 0], ["Rh", "3k", 0.8353, 0.1647, 0.5]], "relaxed_in": "r²SCAN", "starting_structure": "a calculated one from the Open Quantum Materials Database"}, "ground_state": {"method": "r²SCAN", "program": "dft", "energy_above_hull_meV_per_atom": 22}, "notes_on_the_results": {"notes": ["By their coarse meshes of k-points, the list's energies can be several meV off.", "Spins are opposed in half of the Cr–Mn pairs at 3.79 Å and in all of the Cr–Cr pairs at 4.31 Å.", "This is the lowest state found from 11 collinear starts. The list's distances and energies, per Cr or Mn atom, are from rougher runs with fewer k-points, on the structure relaxed from parallel spins. With the two compared states relaxed and with the full k-points, this state lies 87 meV per Cr or Mn atom below parallel spins. The list leaves out further states, from −48 up."]}}